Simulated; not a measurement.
{"capacitor": "A film of polar (Pca2₁) Hf₀.₅Zr₀.₅O₂ (001), 8 cation planes thick, at +1% strain, between Ti-ended TiN(111) electrodes", "model": "It's a periodic stack at 0 K, which starts as one domain with abrupt, coherent interfaces, though the search may move their outermost anions. One slab of the electrode joins the film's top to the next image's bottom, which shorts the capacitor. The cell's area is 80.8 Å², each plane has 6 of the film's cations, and the electrodes are strained onto it. The alloy is one ordered arrangement, with the same composition in every layer, so its gap can differ from a random alloy's. The strain is biaxial, and counted from the stress-free polar bulk. Below, the bulk is a crystal that is held at the film's lattice in the plane, and relaxed across it. Unless a change is named, the film starts stoichiometric, with each face ending in half of a plane of O, one for each outermost cation. Polarisation is counted from the cubic fluorite's, with every O kept between its two planes of cations.", "method": "Plane-wave PAW DFT in VASP 6.6.1 at 520 eV, with 2 irreducible k-points, Gaussian smearing of 0.15 eV and no spin. For each face the learned potential PET-MAD proposed structures, from a basin-hopping search of the registry and the outermost atoms' places, at one orientation of the electrode. Where it found several low ones, they were ranked by three DFT steps each, in a film of 6 cation planes whose middle was held as in the bulk. The whole stack's atoms and its third cell vector were then relaxed in r²SCAN+rVV10, with PET-MAD proposing the steps. Every other method is a single point on that structure. A barrier is the distance from the Fermi level to the film's band edge, extrapolated to its outermost cations along the straight line of the electrostatic potential at its middle's atoms, whose slope is the field. In a polar (001) fluorite that line is fitted with a tail from each face, which falls to 31% a plane, so its field is the one that the middle would have without the faces' distortions. r²SCAN+rVV10's edges are those of a crystal that repeats the film's middle, on a Γ-centred mesh and without spin–orbit coupling. Each other method's edges are those, moved by its difference from r²SCAN+rVV10 in the bulk. r²SCAN+rVV10, PBEsol, LDA and RPBE, whose gaps are too small, are each self-consistent in the whole stack, as is TASK, whose gap is wider. The values with HSE06's edges keep r²SCAN+rVV10's potential and Fermi level in the stack. The polarisation is the Berry phase of the crystal that repeats the middle, and the displacement field adds the electrons' response to the film's field, by PBEsol's optical permittivity. A layer's offset is null where it lacks a fifth or more of the bulk's anions. A contact is a pair within 1.2 times the sum of its covalent radii, and isn't a bond where anions lie between two metals.", "known_errors": "These ideal interfaces miss our marks against measured ones, which are rough, oxidised and full of defects. Our 52 barriers with HSE06's edges are a mean of 0.6 eV (28%) off, counting three that we couldn't calculate as wholly wrong, and their changes between electrodes 0.47 eV (94%), with 71% of signs right. In GaN the Fermi level always came out too near the valence band, by up to 1.2 eV. In our own tests, HSE06 in the whole stack differed from its edges alone by a mean of 0.15 eV, and by up to 0.7 (25%). An electrode twice as thick moved two stacks' barriers by up to 0.07 eV (3%), and Quantum ESPRESSO matched VASP's PBEsol barriers to a mean of 0.01 eV (under 1%). The barriers' changes on switching also miss our mark. Eight are a mean of 0.7 eV (130%) from measured ones, which is worse than guessing no change. SrRuO₃'s screening length on BaTiO₃ is 2.1 and 3.4 times two measured ones. An electrode twice as thick moved two stacks' changes by 0.05 eV (14 and 10%). Faces of nearly the same energy can have very different barriers, and the search can miss a lower one. Between HfO₂, Hf₀.₅Zr₀.₅O₂ and ZrO₂ on one electrode, beyond the usual shift between those films, 30% of the barriers differed by over 0.25 eV (14% of their mean), and the worst by 2.5 eV, which can reverse the change on switching. So such a difference may come from the face that was found, and not from the film or electrode.", "numerical_checks": "The relaxation took 18 DFT points, and left a largest force of 0.028 eV/Å. With the faces' tails fitted, r²SCAN+rVV10's voltage across the film, as the top's barrier less the bottom's, is -0.11 V, where a plain line gives -0.20. A single point with spin ended with moments of up to 0.23 µB, on Ti, and an energy 0.033 eV a cell lower. A finer k-mesh moves PBEsol's barriers by up to 0.009 eV (0.2% of its gap), and the voltage across the film from -0.052 to -0.047 V (by 8%). Spin moves r²SCAN+rVV10's barriers by up to 0.038 eV (0.8% of its gap), and the voltage across the film from -0.107 to -0.076 V (by 29%).", "the_film's_bulk": {"lattice": "held at the film's in the plane", "atoms_in_its_cell": 12, "that_cell's_r²SCAN+rVV10_edges_A": [5.298, 5.085, 5.026], "angles_deg": [90.0, 90.0, 90.0], "gaps_eV": {"r²SCAN+rVV10": 4.57, "PBEsol": 4.01, "LDA": 3.96, "RPBE": 4.12, "TASK": 5.3, "HSE06": 5.73}, "the_polar_phase's_r²SCAN+rVV10_polarisation_across_the_film_uC_per_cm2": 51.4, "its_PBEsol_optical_permittivity": 5.21}, "the_electrodes": {"crystal": "rock-salt TiN", "face": "Ti-ended TiN(111)", "r²SCAN+rVV10_bulk_a_b_c_A": [4.222, 4.222, 4.222], "principal_strains_to_fit_the_film_percent": [2.5, 2.2], "atomic_planes": 7, "atoms_in_its_first_plane": {"Ti": 10}}, "on_switching": {"about": "The downward state is the upward one inverted. Each polarity has its own lowest interfaces, so these include any change in their bonding or registry, which a real electrode may not follow. The effective screening length is ε₀ times the barrier's change over the displacement field's, and is negative where that bonding outweighs the imperfect screening.", "either_electrode": {"electron_barrier_with_the_polarisation_pointing_away_less_towards_it_eV": {"r²SCAN+rVV10": 0.11, "PBEsol": 0.05, "LDA": 0.04, "RPBE": 0.07, "TASK": 0.22, "the_methods_agree_in_sign": "too close to tell", "PBEsol_on_a_finer_k-mesh": 0.05, "r²SCAN+rVV10_with_spin": 0.08}, "r²SCAN+rVV10_effective_screening_length_A": 0.01}}, "polarised_upwards": {"outcome": "It stays polar, with 95% of the bulk's polarisation across its middle.", "between_the_outermost_cation_planes_A": 17.4, "barriers_at_the_bottom_and_top_eV": {"HSE06's edges on r²SCAN+rVV10's line-up": {"for_electrons": [1.23, 1.12], "for_holes": [4.54, 4.65]}, "r²SCAN+rVV10": {"for_electrons": [0.8, 0.69], "for_holes": [3.81, 3.91]}, "PBEsol": {"for_electrons": [0.67, 0.62], "for_holes": [3.38, 3.43]}, "LDA": {"for_electrons": [0.64, 0.6], "for_holes": [3.36, 3.4]}, "RPBE": {"for_electrons": [0.7, 0.63], "for_holes": [3.46, 3.53]}, "TASK": {"for_electrons": [1.02, 0.8], "for_holes": [4.33, 4.54]}, "PBEsol_on_a_finer_k-mesh": {"for_electrons": [0.66, 0.62], "for_holes": [3.39, 3.43]}, "r²SCAN+rVV10_with_spin": {"for_electrons": [0.76, 0.69], "for_holes": [3.85, 3.92]}}, "upward_field_in_the_film_MV_per_cm": {"r²SCAN+rVV10": -0.6, "PBEsol": -0.3, "LDA": -0.2, "RPBE": -0.4, "TASK": -1.2}, "r²SCAN+rVV10_in_the_middle": {"upward_polarisation_of_its_structure_at_no_field_uC_per_cm2": 48.9, "upward_displacement_field_uC_per_cm2": 48.6, "strain_across_the_film_percent": 0.0}, "r²SCAN+rVV10_cation_planes_from_the_bottom": {"height_A": [0.0, 2.47, 4.99, 7.5, 10.02, 12.52, 15.06, 17.4], "cations'_offset_above_their_layer's_anions_A": [null, 0.26, 0.27, 0.27, 0.27, 0.27, 0.26, null], "that_offset_in_the_bulk_A": [0.28, 0.28, 0.28, 0.28, 0.28, 0.28, 0.28, 0.28], "states_at_the_Fermi_level_per_eV_and_cation": [0.21, 0.014, 0.0017, 0.00028, 0.00073, 0.0084, 0.086, 0.32], "nearest_phase_of_each_pair_of_neighbouring_layers": ["polar upwards", "polar upwards", "polar upwards", "polar upwards", "polar upwards", "polar upwards", "polar upwards, but distorted"], "cations'_mean_Bader_charge_e": [2.19, 2.67, 2.67, 2.67, 2.67, 2.67, 2.61, 1.86]}, "r²SCAN+rVV10_interfaces": {"bottom": {"outermost_cations_to_the_electrode's_first_plane_A": 2.76, "that_plane's_buckling_A": 0.17, "outermost_non-metals'_heights_beyond_those_cations_A": {"O": [1.4, 1.4, 1.47, 1.49, 1.64, 1.65]}, "contacts_from_the_film_to_the_electrode": [{"pair": "O–Ti", "per_nm2": 22.3, "shortest_and_mean_A": [2.08, 2.16]}, {"pair": "Zr–Ti", "per_nm2": 12.4, "shortest_and_mean_A": [2.89, 3.39]}, {"pair": "Hf–Ti", "per_nm2": 13.6, "shortest_and_mean_A": [2.96, 3.48]}], "Bader_charge_of_the_electrode's_nearer_half_e_per_nm2": 6.11, "outermost_non-metals'_mean_Bader_charges_e": {"O": -1.41}, "search": "PET-MAD relaxed 192 structures, and DFT tried 4. In J/m² over the chosen one they had 0.04, 0.03, 0.00, 0.09 in r²SCAN+rVV10, roughly, and -0.04, -0.03, 0.00, 0.07 on PET-MAD."}, "top": {"outermost_cations_to_the_electrode's_first_plane_A": 2.62, "that_plane's_buckling_A": 0.17, "outermost_non-metals'_heights_beyond_those_cations_A": {"O": [0.59, 1.24, 1.28, 1.42, 1.48, 1.51]}, "contacts_from_the_film_to_the_electrode": [{"pair": "O–Ti", "per_nm2": 19.8, "shortest_and_mean_A": [1.98, 2.15]}, {"pair": "Zr–Ti", "per_nm2": 13.6, "shortest_and_mean_A": [2.86, 3.33]}, {"pair": "Hf–Ti", "per_nm2": 11.1, "shortest_and_mean_A": [2.87, 3.22]}], "the_film_is_reconstructed_here": "Its atoms under the outermost cations lie up to 0.6 Å from the bulk's sites.", "Bader_charge_of_the_electrode's_nearer_half_e_per_nm2": 5.35, "outermost_non-metals'_mean_Bader_charges_e": {"O": -1.4}, "search": "PET-MAD relaxed 192 structures, and DFT tried 4. In J/m² over the chosen one they had 0.07, 0.11, 0.00, 0.10 in r²SCAN+rVV10, roughly, and -0.02, -0.00, 0.00, 0.00 on PET-MAD."}}, "r²SCAN+rVV10_structure": {"formula": "O96Hf24Zr24Ti40N30", "cell_A": [[5.298, 0.0, 0.0], [0.005, 15.256, 0.0], [0.787, 1.381, 29.83]], "only_these_atoms_are_printed": "those from 0.7 Å inside the outermost cations' planes to 3.7 Å outside", "atoms_x_y_z_A": "Ti 0.84 0.36 -2.85; Ti 3.48 1.92 -2.82; Ti 3.42 14.13 -2.80; Ti 0.82 9.56 -2.78; Ti 0.73 3.40 -2.75; Ti 3.48 7.95 -2.75; Ti 3.42 4.98 -2.74; Ti 0.73 6.51 -2.72; Ti 3.46 11.10 -2.72; Ti 0.67 12.57 -2.68; O 4.40 0.38 -1.65; O 1.74 1.85 -1.64; O 4.18 12.71 -1.49; O 4.36 6.39 -1.47; O 4.19 3.42 -1.40; O 1.50 14.15 -1.40; Zr 2.58 12.66 -0.07; Zr 2.59 7.49 -0.04; Hf 5.16 4.98 -0.03; Hf 5.28 10.03 0.02; Zr 2.63 2.56 0.05; Hf 0.05 15.12 0.07; O 3.55 11.03 0.69; Zr 2.35 5.40 17.24; Hf 0.03 12.35 17.28; Hf 5.11 2.31 17.34; Zr 2.58 0.03 17.47; Hf 0.22 7.84 17.51; Zr 2.84 9.74 17.57; O 1.66 11.38 18.00; O 3.42 1.81 18.65; O 0.77 6.19 18.69; O 3.23 13.90 18.82; O 0.65 3.31 18.89; O 3.29 4.77 18.91; Ti 1.50 10.92 19.92; Ti 4.26 0.20 19.96; Ti 1.61 1.74 19.99; Ti 4.27 6.32 20.00; Ti 1.64 7.88 20.01; Ti 4.23 9.39 20.05; Ti 4.19 12.52 20.05; Ti 1.61 13.96 20.08; Ti 4.18 3.30 20.08; Ti 1.51 4.78 20.09"}}, "run_times": ["r²SCAN+rVV10 relaxation of the film's bulk crystal in VASP, 2 runs (12 atoms): 974 to 1,108 s each on 32 vCPUs (AMD EPYC).", "r²SCAN+rVV10, PBEsol, LDA, RPBE, TASK band edges of the film's bulk crystal in VASP (12 atoms): 181 s on 32 vCPUs (AMD EPYC).", "HSE06 band edges of the film's bulk crystal in VASP (12 atoms): 2,941 s on 32 vCPUs (AMD EPYC).", "r²SCAN+rVV10 Berry phases and PBEsol optical permittivity of the film's bulk crystal in VASP (12 atoms): 1,072 s on 32 vCPUs (AMD EPYC).", "r²SCAN+rVV10 relaxation of an electrode's bulk crystal in VASP (8 atoms): 752 s on 16 vCPUs (AMD EPYC).", "search for an interface's structure with the learned potential PET-MAD, 2 runs (142 atoms): 596 to 786 s each on 32 vCPUs (AMD EPYC, Intel Xeon).", "first relaxation of a capacitor with the learned potential PET-MAD, 8 runs (178 to 214 atoms): 16 to 24 s each on 8 vCPUs (AMD EPYC).", "r²SCAN+rVV10 relaxation of a capacitor in VASP, with steps from PET-MAD, 9 runs (178 to 214 atoms): 2,948 to 10,851 s each on 32 vCPUs (AMD EPYC, Intel Xeon).", "r²SCAN+rVV10 single point of a capacitor in VASP, with Bader charges by critic2 (214 atoms): 2,842 s on 32 vCPUs (Intel Xeon).", "PBEsol, LDA, RPBE single points of a capacitor in VASP (214 atoms): 3,807 s on 32 vCPUs (AMD EPYC).", "PBEsol single point of a capacitor in VASP (214 atoms): 3,284 s on 32 vCPUs (AMD EPYC).", "r²SCAN+rVV10 single point of a capacitor with spin in VASP (214 atoms): 5,592 s on 32 vCPUs (AMD EPYC).", "TASK single point of a capacitor in VASP (214 atoms): 1,609 s on 32 vCPUs (AMD EPYC).", "r²SCAN+rVV10 band edges and Berry phase of a crystal that repeats the film's middle in VASP (12 atoms): 95 s on 32 vCPUs (AMD EPYC)."]}